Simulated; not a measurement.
{"formula": "Y(HCO2)3", "space_group": "R3m", "property": "electric field gradients and quadrupole couplings", "method": {"name": "r²SCAN", "program": "dft", "known_error": "In our tests on 74 crystals, 83 quadrupole couplings of various elements lay typically 10% from the measured ones, and within 25% four times in five, though small ones can be far off."}, "notes": ["The gradients are for atoms at rest. Vzz is the tensor's principal value of largest size. A coupling is the size of eQVzz/h, for the isotope's tabulated quadrupole moment Q (Stone, IAEA, INDC(NDS)-0833, 2021). A site's number counts its element's sites in the structure's order.", "Our tests had no ²H. Where water or a CH₃, NH₃ or NH₄ group turns, a measured coupling is an average, and can be far smaller.", "The remaining notes are on the crystal's structure and ground state.", "The gap in r²SCAN is typically 20 to 30% too narrow, by our tests."], "caution": "Some of these results are doubtful; see the notes after them.", "values": {"sites": {"Y": {"Vzz_1e21_V_per_m2": -0.111, "asymmetry": 0.0}, "H": {"Vzz_1e21_V_per_m2": 2.38, "asymmetry": 0.06, "isotope": "2H", "quadrupole_coupling_size_MHz": 0.165, "highest_NQR_line_MHz": 0.126}, "C": {"Vzz_1e21_V_per_m2": 4.53, "asymmetry": 0.66}, "O1": {"Vzz_1e21_V_per_m2": -12.4, "asymmetry": 0.5, "Vzz_axis": "at 85° to its shortest bond (to C)", "isotope": "17O", "quadrupole_coupling_size_MHz": 7.69, "highest_NQR_line_MHz": 2.21}, "O2": {"Vzz_1e21_V_per_m2": -10.1, "asymmetry": 0.91, "Vzz_axis": "at 89° to its shortest bond (to C)", "isotope": "17O", "quadrupole_coupling_size_MHz": 6.26, "highest_NQR_line_MHz": 1.68}}}, "structure": {"cell": {"a": 10.361, "c": 3.963}, "sites": [["Y", "3a", 0, 0, 0], ["H", "9b", 0.1612, 0.8388, 0.4754], ["C", "9b", 0.1796, 0.8204, 0.2119], ["O", "9b", 0.1315, 0.8685, 0.9831], ["O", "9b", 0.2492, 0.7508, 0.1608]], "relaxed_in": "r²SCAN", "starting_structure": "a calculated one from the Materials Project"}, "ground_state": {"method": "r²SCAN", "program": "dft", "energy_above_hull_meV_per_atom": 129, "magnetic_order": "none"}, "notes_on_the_results": {"notes": ["By Löwdin's projections, O1's p orbital along the axis of Vzz holds 1.80 electrons, and the two across it 1.51 each on average; O2's p orbital along the axis of Vzz holds 1.79 electrons, and the two across it 1.52 each on average. These counts move charge from anions to cations, so they compare only between sites with like neighbours, and to about 0.03 electron. In our tests such counts followed large changes of a gradient, but not always those of about 10%.", "Where the asymmetry is near 1, Vzz's sign and axis say little."]}, "run_times": {"this_property": ["r²SCAN single point with electric field gradients (13 atoms, 432 k-points): 12 s on 4 vCPUs (AMD EPYC).", "r²SCAN single point (13 atoms, 432 k-points): 14 s on 4 vCPUs (AMD EPYC).", "Together these used 1.7 vCPU-minutes."]}}